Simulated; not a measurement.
{"formula": "Rh2Ga9", "space_group": "Pc", "property": "electron–phonon coupling and superconductivity", "method": {"name": "Harmonic phonons and their coupling to the electrons by linear response in PBEsol, without spin–orbit coupling, and then the isotropic Eliashberg equations, with an assumed μ* of 0.13, the conventional value (arXiv:cond-mat/9604124), which we take at the phonons' root mean square energy", "program": "dft", "known_error": "In our tests on 33 superconductors, which were without spin–orbit coupling, it missed the measured transition temperatures by a factor of about two on average, and 19 values of λ that are inferred from experiment by a factor of 1.4."}, "notes": ["The mesh of phonons stands for a supercell 11 Å wide. The electrons' smearing of 0.4 eV, with which the phonons were calculated, can hide a weak charge-density wave. For the sums over the Fermi surface, the phonons and their coupling were interpolated onto a much denser mesh.", "Our own script gets the gap at 0 K, which is Δ and not 2Δ, from the isotropic transition by Mitrović's fit, the coherence length from that gap, and the penetration depth from λ and the plasma energy, as means over directions for a crystal without defects.", "It's in PBEsol since the DFT code's linear response in r²SCAN, as we've set it up, could have outlasted the time that we give a run."], "structure": {"cell": {"a": 6.428, "b": 6.39, "c": 8.739, "beta": 93.5}, "sites": [["Rh", "2a", 0, 0.114, 0], ["Rh", "2a", 0.4837, 0.3795, 0.3381], ["Ga", "2a", 0.1477, 0.4384, 0.1545], ["Ga", "2a", 0.1454, 0.2499, 0.4391], ["Ga", "2a", 0.3431, 0.2515, 0.8887], ["Ga", "2a", 0.3626, 0.0611, 0.1712], ["Ga", "2a", 0.5502, 0.3772, 0.6236], ["Ga", "2a", 0.6323, 0.03, 0.4658], ["Ga", "2a", 0.8046, 0.2221, 0.2296], ["Ga", "2a", 0.8216, 0.4321, 0.8977], ["Ga", "2a", 0.9774, 0.1664, 0.7049]], "relaxed_in": "r²SCAN", "starting_structure": "a measured one from the Crystallography Open Database"}, "values": {"electron_phonon_coupling_lambda": 0.53, "lambda_by_the_element_that_moves": {"Rh": 0.07, "Ga": 0.47}, "three_lowest_branches_share_of_lambda_percent": 17, "most_strongly_coupled_share_of_the_zone_that_gives_half_of_lambda_percent": 45, "superconducting_temperature_K": 1.0, "superconducting_temperature_at_other_mu_star_K": {"0.10": 1.7, "0.16": 0.58}, "superconducting_temperature_anisotropic_K": 1.1, "superconducting_temperature_by_mcmillans_formula_K": 1.2, "superconducting_temperature_by_allen_and_dynes_formula_K": 1.3, "superconducting_gap_meV": 0.16, "gap_spread_percent": 42, "london_penetration_depth_nm": 78, "coherence_length_nm": 430, "sommerfeld_coefficient_with_phonon_enhancement_mJ_per_K2_per_mol_of_formula_units": 9.5, "states_of_both_spins_at_fermi_level_per_eV_per_atom": 0.24, "plasma_energy_eV": 3.1, "root_mean_square_fermi_speed_1e6_m_per_s": 0.5, "coupling_weighted_logarithmic_mean_phonon_energy_meV": 11, "coupling_weighted_root_mean_square_phonon_energy_meV": 14, "lambda_times_mean_square_phonon_energy_meV2": 110, "phonon_energy_below_which_half_of_lambda_lies_meV": 11, "highest_phonon_energy_meV": 35}, "measured": ["The measured superconducting critical temperature is 1.9 K (quoted by Verchenko et al., arXiv:2004.05425, 2020).", "Measured: Sommerfeld coefficient 0.691 mJ/(K²·mol of atoms) (Rh2Ga9 type).", "Measured: superconducting temperature 1.95 K (Rh2Ga9 type)."], "ground_state": {"method": "r²SCAN", "program": "dft", "energy_above_hull_meV_per_atom": 5, "magnetic_order": "none"}, "notes_on_the_results": {"notes": ["The values aren't for the structure given, but for the one to which it relaxes again in PBEsol, where its volume is 1.3% smaller and its atoms move by up to 0.15 Å.", "The anisotropic transition temperature is from equations that let the gap vary over the Fermi surface, and follow the density of states away from the Fermi level. At a quarter of that temperature, the middle 90% of the states at the Fermi level have gaps of 0.13 to 0.19 meV, a spread of 42% of their mean.", "With an eighth of the points on the mesh for the Fermi surface, λ comes out within 1%, and the transition within 0.1 K. The full mesh's density of states is within 3% of the converged one. The phonons' own mesh wasn't refined. At q = (0, 0, 0.5), q = (0, 0.5, 0), q = (0, 0.5, 0.5), q = (0.5, 0, 0), q = (0.5, 0.5, 0) and q = (0.5, 0.5, −0.5) in the reciprocal axes of the cell that is given, where a distortion would double the primitive cell, the phonons are merely interpolated, so an instability there could be missed."]}, "run_times": {"this_property": ["PBEsol single point (22 atoms, 30 k-points): 18 s on 4 vCPUs (AMD EPYC).", "PBEsol single point (22 atoms, 280 k-points): 34 s on 16 vCPUs (AMD EPYC).", "PBEsol relaxation (22 atoms, 120 k-points, 7 steps): 41 s on 16 vCPUs (AMD EPYC).", "PBEsol DFPT electron–phonon coupling with its ground state, Boltzmann resistivity and Eliashberg equations (22 atoms, 108 k-points, 4-point q-mesh, 2,048-point fine k- and q-mesh): 6.6 h on 60 vCPUs (Intel Xeon).", "Together these used 396 vCPU-hours."]}}